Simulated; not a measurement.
{"formula": "BaIr2Sn2", "space_group": "P4/nmm", "property": "band gap", "method": {"name": "HSE06, without phonons or spin–orbit coupling", "program": "dft", "known_error": "In our tests HSE06 closed several narrow gaps, of up to 0.3 eV, and an optical one of 0.75 eV. A zero can also be false where the real crystal has a lower symmetry."}, "structure": {"origin_choice": 2, "cell": {"a": 4.592, "c": 11.035}, "sites": [["Ba", "2c", 0.25, 0.25, 0.2459], ["Ir", "2a", 0.75, 0.25, 0], ["Ir", "2c", 0.25, 0.25, 0.6276], ["Sn", "2b", 0.75, 0.25, 0.5], ["Sn", "2c", 0.25, 0.25, 0.8755]], "relaxed_in": "r²SCAN", "starting_structure": "a calculated one from the Open Quantum Materials Database"}, "values": {"band_gap_eV": 0.0, "band_gap_with_spin_orbit_eV": null}, "ground_state": {"method": "r²SCAN", "program": "dft", "energy_above_hull_meV_per_atom": 14, "band_gap_eV": 0.0, "band_gap_with_spin_orbit_eV": 0.0, "magnetic_order": "none"}, "notes_on_the_results": {"notes": ["HSE06 with spin–orbit coupling wasn't run, since so plain a metal would have no gap with it either."]}, "run_times": {"this_property": ["HSE06 single point with band energies (10 atoms, 72 k-points, bands at 6 k-points): 31 s on 16 vCPUs (AMD EPYC)."]}}